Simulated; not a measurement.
{"formula": "RuO2", "space_group": "P4_2/mnm", "property": "the optical frequencies, with the atoms that move in each", "method": {"name": "lattice dynamics at Γ, starting from the crystal as relaxed in r²SCAN", "program": "our DFT code", "run_in": "r²SCAN", "as_run": ["Our DFT code calculated the vibrations at Γ from displacements in r²SCAN, for the relaxed crystal, in its magnetic order."], "in_general": "The harmonic frequencies at the zone centre of the primitive cell are calculated in the ground state's own method and magnetic order, for a metal or an insulator. They leave out the longitudinal shift, anharmonicity and the rest of the zone, so they can't show that a crystal is stable. Against 15 or more crystals' measurements, r²SCAN's and HSE06's highest frequency was typically 2 or 3% off, more if soft. Our DFT code gives the force constants, or VASP the forces on displaced atoms, from which our own scripts take them. The scripts impose the crystal's symmetry and the acoustic sum rule, and find the modes.", "caveats": ["The ground state's runs didn't search the filling of the open d or f shell, so a state of lower energy, perhaps with a gap, may have been missed."]}, "notes": ["Our DFT code calculated the vibrations at Γ from displacements in r²SCAN, for the relaxed crystal, in its magnetic order."], "structure": {"cell": {"a": 4.497, "c": 3.11}, "sites": [["Ru", "2a", 0, 0, 0], ["O", "4f", 0.3045, 0.3045, 0]], "relaxed_in": "r²SCAN", "starting_structure": "a measured one from the Crystallography Open Database"}, "values": {"lowest_optical_vibration_at_Γ_in_cm⁻¹": 178, "highest_vibration_at_Γ_without_the_longitudinal_shift_in_cm⁻¹": 709}, "notes_on_the_results": {"notes": ["Optical vibrations at Γ in cm⁻¹, each with the element that has the largest share of its kinetic energy: 178 (100% O), 181 (93% Ru), 297 (×2, 99% Ru), 402 (×2, 86% O), 413 (100% O), 498 (76% O), 523 (×2, 100% O), 566 (93% O), 644 (×2, 89% O), 662 (100% O), 709 (100% O).", "Each element's frequency in cm⁻¹, if one of its atoms moved in every primitive cell, all in step, with the other atoms held, as a root mean square over sites and directions: Ru 266 and O 516. That leaves out the forces between an atom and its own copies, the nearest 3.1 Å away, so an atom that moved alone could be far faster. The root mean square of all the frequencies at Γ, with the three acoustic ones as zero, is 448 cm⁻¹."]}, "run_times": {"this_calculation": ["Our DFT code, r²SCAN finite-difference Γ-point phonons with their ground state (6 atoms, 1,408 k-points, spin-polarised): 1.9 min on 16 vCPUs (AMD EPYC)."]}}